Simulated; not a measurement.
{"formula": "PbS", "space_group": "Fm-3m", "property": "sound speeds, the Debye temperature, and rough estimates of the thermal conductivity", "method": {"name": "Christoffel's equation for sound, starting from the crystal as relaxed in PBE+D3", "program": "dft", "run_in": "PBE+D3", "by_quantity": ["Debye temperature, longitudinal speed of sound, transverse speed of sound: PBE+D3, from the elastic constants"], "in_general": "The elastic constants, from strained cells in the ground state's own method, give the speeds and the Debye temperature. Cahill's model gives the conductivity of a glass, and Slack's formula a rough one for the crystal, with no scattering calculated and the anharmonicity guessed from Poisson's ratio. In our test on 51 measured crystals, with r²SCAN's elastic constants, Slack's was typically off by a factor of 2.6, either way. The ground state's own program gives the stresses. Our own scripts fit the elastic constants to them, and apply the published formulas."}, "structure": {"cell": {"a": 5.933}, "sites": [["Pb", "4a", 0, 0, 0], ["S", "4b", 0.5, 0.5, 0.5]], "relaxed_in": "PBE+D3", "starting_structure": "a measured one from the Crystallography Open Database"}, "values": {"longitudinal_sound_speed_of_a_polycrystal_in_km/s": 3.64, "shear_sound_speed_of_a_polycrystal_in_km/s": 2.06, "Debye_mean_of_the_sound_speeds_in_km/s": 2.2, "highest_sound_speed_in_any_direction_in_km/s": 4.36, "lowest_sound_speed_in_any_direction_in_km/s": 1.59, "acoustic_impedance_of_a_polycrystal_in_MRayl": 27.7, "Debye_temperature_from_the_elastic_constants_in_K": 221, "least_lattice_thermal_conductivity_at_300_K_by_Cahill's_model_in_W/(m_K)": 0.47, "lattice_thermal_conductivity_at_300_K_by_Slack's_formula_in_W/(m_K)": 10.3}, "notes_on_the_results": {"notes": ["Sound, from the elastic constants by the DFT code's PBE+D3: in a polycrystal 3.64 km/s lengthwise and 2.06 in shear, from a bulk modulus of 57.7 GPa, a shear modulus of 32.3 GPa and a density of 7.61 g/cm³. Its acoustic impedance is 27.7 MRayl.", "The three waves' speeds in km/s are 4.36, 1.59 and 1.59 along a. Over all directions they range from 1.59 to 4.36.", "Debye temperature: 221 K, from a mean speed of 2.20 km/s, which is over the single crystal's directions and weights the slowest waves most.", "Cahill's model gives 0.47 W/(m K) at 300 K for the conductivity that its lattice would have as a glass, which is roughly the least that it could have.", "Slack's formula gives 10 W/(m K) at 300 K, for 2 atoms in the primitive cell and a Grüneisen parameter of 1.57, which is only guessed from Poisson's ratio, 0.26. No scattering of phonons was calculated."]}, "run_times": {"this_calculation": ["PBE+D3 relaxation in a fixed cell for the elastic constants, 2 runs (2 atoms, 1,024 k-points, 1 step): 2 to 9 s each on 4 vCPUs."]}}